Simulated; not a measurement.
{"formula": "CaCoC", "space_group": "P2_1/c", "property": "Bader charges", "method": {"name": "r²SCAN, with Bader's analysis of the density", "program": "our DFT code", "known_error": "In our tests on over 100 crystals, our DFT code's and VASP's mean charges of an element differed by 0.01 e in the median, and by about 0.3 e at most, in perchlorates, where our DFT code's match a calculation with all the electrons."}, "notes": ["A Bader charge is not an oxidation state: in a salt it's usually smaller, and in an alloy it also counts how the atoms share the space.", "Our own script averages the atoms' charges, and gives any maximum of the density on a bond between two like atoms of a non-metal or metalloid to those atoms.", "Electrons between the atoms, as in an electride, count as an atom's unless the density has a maximum there.", "The remaining notes are on the crystal's structure and ground state.", "r²SCAN puts the magnetic metals Cr, Fe and Co too low in energy beside many of their compounds, so one that has been made can seem unstable, most of all where that element is among its competing phases."], "values": {"mean_charges_e": {"Ca": 1.35, "Co": -0.04, "C": -1.31}, "mean_basin_volumes_Å3": {"Ca": 13.5, "Co": 15.2, "C": 14.2}}, "structure": {"cell": {"a": 5.255, "b": 6.181, "c": 6.284, "beta": 122.71}, "sites": [["Ca", "4e", 0.1461, 0.047, 0.3316], ["Co", "4e", 0.4586, 0.6278, 0.6125], ["C", "4e", 0.4478, 0.664, 0.3125]], "relaxed_in": "r²SCAN", "starting_structure": "a calculated one from the Open Quantum Materials Database"}, "ground_state": {"method": "r²SCAN", "program": "our DFT code", "energy_above_hull_meV_per_atom": 34, "magnetic_order": "none"}, "run_times": {"this_property": ["Our DFT code, r²SCAN single point with Bader charges (12 atoms, 504 k-points): 11 s on 16 vCPUs (AMD EPYC)."]}}